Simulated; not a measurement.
{"defect": "Co in place of Si", "place": "2.1 Å into the Si₀.₇₅Ge₀.₂₅ from interface 1, the (001) interface of Si₀.₇₅Ge₀.₂₅ under Si", "stack": "Si₀.₇₅Ge₀.₂₅ on Si(001)", "series": ["an impurity on one Si site of Si₀.₇₅Ge₀.₂₅ (at atom Si102) in a stack of Si₀.₇₅Ge₀.₂₅ on Si(001), by its element"], "model": "The clean cell has 240 atoms and is 12.2 × 12.2 Å in the plane. It repeats 17 Å of Si₀.₇₅Ge₀.₂₅ and 16 Å of Si, with no vacuum. The cell is a coherent (001) superlattice of 17 Å of Si₀.₇₅Ge₀.₂₅ and 16 Å of Si, with Si's r²SCAN lattice constant in the plane (a = 5.444 Å). The Si₀.₇₅Ge₀.₂₅ is compressed by 0.9%. The alloy is quasi-random, with nearly its mean composition in each plane, and its band edges are those of a small cell that was chosen to match larger random ones'. It was built from the ideal lattices, and r²SCAN relaxed its atoms and, with the alloy ordered, its period.", "method": "Plane-wave PAW DFT in our DFT code, with waves that fade out about a cutoff of 510 eV and end at 561, the one k-point (¼, ¼, ¼) and 0.01 eV of Gaussian smearing. The meta-GGA r²SCAN and the screened hybrid HSE06 each relaxed all the atoms, at a fixed lattice. The learned potential PET-MAD, which knows no charge, relaxed 46 starts near this site and proposed 6 forms. Rough neutral single points, and then the relaxed states' orbitals, suggested which charges could be stable with the Fermi level between about -0.2 and 1.1 eV on HSE06's scale below. No charge past ±4 was tried, nor past ±2 in a cell that differs from the clean one only by an O atom or an added H. r²SCAN relaxed the likeliest forms, and some that were built by rule, with the charge +1, 0, −1, −2, −3 or −4. In each charge that it held, it also relaxed any new form among the lowest two that another learned potential found from those forms and 32 or more distortions. That search had two rounds, whose starts and forms are counted together, repeats included. The second had more and other distortions, and handed up to twice as many forms to r²SCAN. HSE06 relaxed the lowest of them and further starts, with the charge +1, 0, −1, −2 or −3. Each charge's lowest state was then solved again, in every functional, with a free spin and a search for lower electronic states. A charge counts only if it stays at the defect. Its periodic images are removed by this study's own solution of Komsa and Pasquarello's model, with a Gaussian charge and a fitted dipole between layers of calculated permittivity, lined up at the far atoms. As a check, HSE06 relaxed each state again in a cell of twice the area, without that search. A layer's band edges are calculated apart, in the same functional on a k-mesh, and lined up by the potential at its inner atoms. They are the bulk material's, and lack a thin layer's confinement, though a monolayer's are those of the lone sheet. A crystal's have r²SCAN's shift from spin–orbit coupling, which nothing else has, and a glass's lie in the tails of its bands. No energy has vibrations or temperature.", "known_errors": "Against 10 measured levels of dangling bonds at Si and SiC under SiO₂, HSE06 was 0.58 eV off on average (28% of the gap). That failed our check, as it did no better between like cases than predicting no change. On Si its +1/0 levels were on average 0.31 eV too low (28%), and its 0/−1 levels 0.13 eV too high (12%). On SiC those of a C adatom over a second-layer C, which may not be the measured centre, were 2.01 eV too high (62%). Against 46 measured levels of main-group defects in bulk crystals, placed in the middle of such stacks' channels, HSE06 gave a value for 43, and was 0.13 eV off on average (7% of the gap). That missed our marks, but beat predicting no change between like cases. Against 24 measured levels of transition metals placed likewise, HSE06 was 0.18 eV off on average (13% of the gap). That passed our check. Against 7 measured valence offsets of heterojunctions, HSE06 was 0.12 eV off on average (23% of their size). That missed our marks, but beat predicting no change between like cases. HSE06's isotropic hyperfine couplings were a median of 22% from 9 measured ones. That missed our marks, but beat predicting no change between like cases. This stack's HSE06 barrier for holes from Si₀.₇₅Ge₀.₂₅ into Si, as a mean over its interfaces, is 0.04 eV (21%) over the median of 4 laboratories' measurements. A 4×4 k-mesh moved r²SCAN's formation energies of seven defects by up to 0.03 eV (about 1%) in a stack on Si that is 12 Å wide, and a Si vacancy's by 0.18 eV (about 5%) in one of 11 Å. The search for forms had one round unless the method says two, and it can miss a lower one, above all in a glass. After one round, a harder search put some charge over 0.1 eV lower in r²SCAN in 18 of 70 random defects, by 0.55 eV on average (19% of those formation energies) and up to 1.3. After two, a third round did so in 8 of 50 others, by 0.47 eV on average (23% of those formation energies) and up to 1.0. A state with fewer than two unpaired electrons had our DFT code's light search for lower electronic states, and its standard one lowered none of 180 such states. In 139 defects, VASP's r²SCAN levels on the same structures differed by 0.02 eV on average (0.8% of the first layer's HSE06 gap).", "notes": ["In HSE06 the search found a lower electronic state for charge +1, whose energy is given without a relaxation of its own.", "A cell of twice the area moves HSE06's energy of charge +1 by +0.19 eV, so the values aren't converged to better than that.", "At a level outside the gap of Si₀.₇₅Ge₀.₂₅, one of the two charges would in time give its carrier to those bands. It stays at the defect here, since this thin cell's gap is wider or its own atoms hold it."], "conventions": "Edges, levels and orbitals count from each functional's own valence edge of Si₀.₇₅Ge₀.₂₅, where that layer comes nearest to the defect. A formation energy has the Fermi level there, and exchanges atoms with hcp Co and Si. A solid element has its r²SCAN structure, a dense k-mesh, and no spin unless it's Cr, Mn, Fe, Co or Ni. A hybrid's energy for a metal is a doubtful zero, as the program often warned there of an unstable state, and its search lowered Co and Ni by 0.1 to 0.3 eV an atom. Atoms keep their numbers in the clean stack. The near atoms' places count from the defect's centre, with z across the layers. Each is at its periodic image nearest that, so a bond may cross the cell's edge. An IAO charge is an atom's charge in our DFT code's intrinsic atomic orbitals. A distortion includes any shift of whole layers against each other, which so small a cell can exaggerate.", "the_site_in_the_clean_stack_in_HSE06": {"atoms": [{"atom": "Si102", "bonds_angstrom": ["Si 2.354", "Si 2.360", "Si 2.360", "Si 2.360"], "bond_angles_degrees": [107.9, 108.9, 109.3, 110.1, 110.3, 110.4], "iao_charge": 0.0}]}, "band_edges_eV": {"HSE06": {"Si₀.₇₅Ge₀.₂₅": {"valence": 0.0, "conduction": 0.91}, "Si": {"valence": -0.26, "conduction": 0.86}}, "HISS": {"Si₀.₇₅Ge₀.₂₅": {"valence": 0.0, "conduction": 1.17}, "Si": {"valence": -0.28, "conduction": 1.12}}, "TASK": {"Si₀.₇₅Ge₀.₂₅": {"valence": 0.0, "conduction": 0.83}, "Si": {"valence": -0.25, "conduction": 0.76}}, "r²SCAN": {"Si₀.₇₅Ge₀.₂₅": {"valence": 0.0, "conduction": 0.57}, "Si": {"valence": -0.24, "conduction": 0.52}}, "G₀W₀ from HSE06, in the bulk crystal, on HSE06's scale, with no like correction to the defect's levels": {"known_error": "G₀W₀'s edges aren't shown to be better than the hybrids'. It has no vertex terms or vibrations, its gap of Si is 1.41 eV, or 26% over the 1.12 measured at room temperature, and a start from r²SCAN made seven crystals' gaps 6 to 15% narrower.", "Si₀.₇₅Ge₀.₂₅": {"valence": -0.55, "conduction": 0.62}, "Si": {"valence": -0.81, "conduction": 0.6}}}, "lowest held charges as the Fermi level rises through the gap of Si₀.₇₅Ge₀.₂₅": {"HSE06": ["0", "−1", "−2"], "HISS": ["0", "−1", "−2"], "TASK": ["0", "−1", "−2"], "r²SCAN": ["0", "−1"]}, "charge_transition_levels": [{"charges": "+1/0", "eV": {"HSE06": -0.24, "HISS": -0.31, "TASK": -0.01, "r²SCAN": -0.08}, "against Si₀.₇₅Ge₀.₂₅": {"under the valence edge": ["HSE06", "HISS", "TASK", "r²SCAN"]}, "in_HSE06": {"both_charges_can_be_the_lowest": true, "mass_weighted_distortion_angstrom_root_u": 2.3, "from the edges of Si₀.₇₅Ge₀.₂₅, eV": {"over_valence": -0.24, "under_conduction": 1.15}, "from the edges of Si, eV": {"over_valence": 0.02, "under_conduction": 1.11}, "at the fixed atoms of charge +1": {"vertical_level_eV": -0.02, "relaxation_energy_eV": 0.22}}}, {"charges": "0/−1", "eV": {"HSE06": 0.31, "HISS": 0.41, "TASK": 0.24, "r²SCAN": 0.26}, "against Si₀.₇₅Ge₀.₂₅": {"in the gap": ["HSE06", "HISS", "TASK", "r²SCAN"]}, "in_HSE06": {"both_charges_can_be_the_lowest": true, "mass_weighted_distortion_angstrom_root_u": 1.9, "from the edges of Si₀.₇₅Ge₀.₂₅, eV": {"over_valence": 0.31, "under_conduction": 0.6}, "from the edges of Si, eV": {"over_valence": 0.57, "under_conduction": 0.55}, "at the fixed atoms of charge 0": {"vertical_level_eV": 0.43, "relaxation_energy_eV": 0.12}, "at the fixed atoms of charge −1": {"relaxation_energy_eV": 0.12}, "eV in a cell of twice the area": 0.31}}, {"charges": "−1/−2", "eV": {"HSE06": 0.69, "HISS": 0.8, "TASK": 0.68, "r²SCAN": 0.63}, "against Si₀.₇₅Ge₀.₂₅": {"in the gap": ["HSE06", "HISS", "TASK"], "over the conduction edge": ["r²SCAN"]}, "in_HSE06": {"both_charges_can_be_the_lowest": true, "mass_weighted_distortion_angstrom_root_u": 1.8, "from the edges of Si₀.₇₅Ge₀.₂₅, eV": {"over_valence": 0.69, "under_conduction": 0.22}, "from the edges of Si, eV": {"over_valence": 0.96, "under_conduction": 0.17}, "at the fixed atoms of charge −1": {"vertical_level_eV": 0.81, "relaxation_energy_eV": 0.11}, "at the fixed atoms of charge −2": {"vertical_level_eV": 0.58, "relaxation_energy_eV": 0.11}, "eV in a cell of twice the area": 0.69}}], "U = E(q+1) + E(q−1) − 2E(q), in eV, by q": {"0": {"HSE06": 0.55, "HISS": 0.73, "TASK": 0.26, "r²SCAN": 0.35}, "−1": {"HSE06": 0.38, "HISS": 0.38, "TASK": 0.43, "r²SCAN": 0.37}}, "charge_states": [{"charge": "+1", "formation_energy_eV": {"HSE06": 2.25, "HISS": 2.56, "r²SCAN": 1.93}, "in_HSE06": {"net_spin_moment_mu_B": 0, "atoms": [{"atom": "Co241", "bonds_angstrom": {"Si117": 2.243, "Si112": 2.256, "Si97": 2.256, "Si92": 2.258}, "bond_angles_degrees": [107.1, 108.7, 109.9, 110.3, 110.4, 110.4], "iao_charge": 0.46}], "new_bonds_angstrom": {"Si92–Co241": 2.26, "Si97–Co241": 2.26, "Si112–Co241": 2.26, "Si117–Co241": 2.24}, "largest_move_of_a_host_atom_angstrom": {"within 5 Å": 0.11, "beyond": 0.03}, "hirshfeld_spins": {"Co241": 1.3}, "localised_orbitals": [{"eV": 0.0, "spin": "up", "filling": 0.0, "share_on_the_near_atoms": 0.58, "largest_shares": {"Co241": 0.13, "Si112": 0.08, "Si92": 0.06, "Si97": 0.06}}, {"eV": 0.14, "spin": "up", "filling": 0.0, "share_on_the_near_atoms": 0.64, "largest_shares": {"Co241": 0.16, "Si92": 0.1, "Si97": 0.09, "Si117": 0.05}}, {"eV": 0.18, "spin": "up", "filling": 0.0, "share_on_the_near_atoms": 0.63, "largest_shares": {"Co241": 0.15, "Si117": 0.1, "Si112": 0.08, "Si97": 0.05}}], "included_correction_for_periodic_images_eV": 0.03, "near_atoms_angstrom": {"Co241": [0.0, 0.0, 0.0], "Si117": [0.57, -1.71, 1.34], "Si112": [-0.58, 1.73, 1.32], "Si97": [1.75, 0.56, -1.31], "Si92": [-1.73, -0.59, -1.32], "Si109": [-3.58, -1.22, 0.02], "Si110": [-1.24, 3.59, 0.01], "Si82": [1.2, 2.38, -2.71], "Ge106": [1.21, -3.61, -0.02], "Si107": [3.6, 1.23, 0.02], "Si90": [-2.43, 1.19, -2.71], "Si127": [2.42, -1.18, 2.73], "Si122": [1.22, 2.42, 2.72], "Si130": [-2.39, 1.2, 2.76], "Si121": [-1.19, -2.41, 2.76], "Si81": [-1.2, -2.42, -2.75], "Si87": [2.4, -1.22, -2.76]}}, "higher_forms_without_the_electronic_search": {"r²SCAN": [{"eV_higher": 1.51, "net_spin_moment_mu_B": 0, "new_bonds_angstrom": {"Si92–Co241": 2.24, "Si109–Co241": 2.56, "Si112–Co241": 2.23, "Si117–Co241": 2.23, "Si121–Co241": 2.65, "Si130–Co241": 2.64}}, {"eV_higher": 1.55, "net_spin_moment_mu_B": 0, "new_bonds_angstrom": {"Si81–Co241": 2.63, "Si87–Co241": 2.65, "Si92–Co241": 2.23, "Si97–Co241": 2.23, "Ge106–Co241": 2.61, "Si117–Co241": 2.24}}]}}, {"charge": "0", "formation_energy_eV": {"HSE06": 2.01, "HISS": 2.25, "r²SCAN": 1.85}, "in_HSE06": {"atoms": [{"atom": "Co241", "bonds_angstrom": {"Si117": 2.317, "Si112": 2.323, "Si97": 2.326, "Si92": 2.328}, "bond_angles_degrees": [101.9, 103.2, 112.3, 113.0, 113.3, 113.6], "iao_charge": 0.61}], "new_bonds_angstrom": {"Si92–Co241": 2.33, "Si97–Co241": 2.33, "Si112–Co241": 2.32, "Si117–Co241": 2.32}, "largest_move_of_a_host_atom_angstrom": {"within 5 Å": 0.13, "beyond": 0.05}, "hirshfeld_spins": {"Co241": 1.72}, "hyperfine_couplings_MHz": [{"atom": "Co241", "isotope": "Co-59", "isotropic": -203.9, "principal_values": [-241.0, -196.8, -174.0]}, {"atom": "Si117", "isotope": "Si-29", "isotropic": 83.9, "principal_values": [64.5, 66.7, 120.6]}, {"atom": "Si112", "isotope": "Si-29", "isotropic": 73.7, "principal_values": [57.0, 59.5, 104.6]}, {"atom": "Si92", "isotope": "Si-29", "isotropic": 70.3, "principal_values": [52.6, 54.9, 103.3]}], "localised_orbitals": [{"eV": 0.45, "spin": "up", "filling": 0.0, "share_on_the_near_atoms": 0.66, "largest_shares": {"Co241": 0.15, "Si92": 0.11, "Si97": 0.1, "Si117": 0.05}}, {"eV": 0.49, "spin": "up", "filling": 0.0, "share_on_the_near_atoms": 0.66, "largest_shares": {"Co241": 0.15, "Si117": 0.11, "Si112": 0.1, "Si97": 0.05}}], "included_correction_for_periodic_images_eV": 0.0, "near_atoms_angstrom": {"Co241": [0.0, 0.0, 0.0], "Si117": [0.57, -1.7, 1.47], "Si112": [-0.58, 1.72, 1.45], "Si97": [1.74, 0.55, -1.44], "Si92": [-1.72, -0.6, -1.45], "Si109": [-3.52, -1.2, -0.01], "Si110": [-1.23, 3.53, 0.04], "Ge106": [1.19, -3.55, 0.01], "Si107": [3.55, 1.21, -0.01], "Si82": [1.23, 2.4, -2.76], "Si90": [-2.46, 1.19, -2.76], "Si127": [2.44, -1.19, 2.79], "Si122": [1.22, 2.45, 2.77], "Si121": [-1.2, -2.43, 2.81], "Si130": [-2.41, 1.22, 2.82], "Si81": [-1.22, -2.44, -2.81], "Si87": [2.43, -1.23, -2.81]}}, "higher_forms_without_the_electronic_search": {"r²SCAN": [{"eV_higher": 1.37, "new_bonds_angstrom": {"Si97–Co241": 2.26, "Si107–Co241": 2.34, "Si112–Co241": 2.31, "Si117–Co241": 2.3, "Si122–Co241": 2.69, "Si127–Co241": 2.69}, "broken_bonds_angstrom": {"Si97–Si107": 2.91}}, {"eV_higher": 1.41, "new_bonds_angstrom": {"Si97–Co241": 2.22, "Si107–Co241": 2.58, "Si112–Co241": 2.22, "Si117–Co241": 2.22, "Si122–Co241": 2.66, "Si127–Co241": 2.65}}]}}, {"charge": "−1", "formation_energy_eV": {"HSE06": 2.32, "HISS": 2.66, "r²SCAN": 2.11}, "in_HSE06": {"net_spin_moment_mu_B": 2, "atoms": [{"atom": "Co241", "bonds_angstrom": {"Si117": 2.307, "Si97": 2.315, "Si92": 2.316, "Si112": 2.317}, "bond_angles_degrees": [105.1, 105.8, 106.8, 109.1, 115.1, 115.3], "iao_charge": 0.68}], "new_bonds_angstrom": {"Si92–Co241": 2.32, "Si97–Co241": 2.32, "Si112–Co241": 2.32, "Si117–Co241": 2.31}, "largest_move_of_a_host_atom_angstrom": {"within 5 Å": 0.12, "beyond": 0.04}, "hirshfeld_spins": {"Co241": 1.96}, "hyperfine_couplings_MHz": [{"atom": "Co241", "isotope": "Co-59", "isotropic": -122.7, "principal_values": [-143.0, -118.1, -107.1]}, {"atom": "Si97", "isotope": "Si-29", "isotropic": 26.3, "principal_values": [21.1, 22.4, 35.6]}, {"atom": "Si117", "isotope": "Si-29", "isotropic": 23.6, "principal_values": [19.2, 20.3, 31.4]}, {"atom": "Si127", "isotope": "Si-29", "isotropic": -9.8, "principal_values": [-11.9, -8.9, -8.5]}], "localised_orbitals": [{"spin": "up", "share_on_the_near_atoms": 0.61, "largest_shares": {"Co241": 0.13, "Si117": 0.08, "Si92": 0.07, "Si112": 0.07}}, {"eV": 0.83, "spin": "up", "filling": 0.0, "share_on_the_near_atoms": 0.67, "largest_shares": {"Co241": 0.16, "Si97": 0.09, "Si117": 0.08, "Si92": 0.07}}], "included_correction_for_periodic_images_eV": 0.04, "near_atoms_angstrom": {"Co241": [-0.01, 0.0, 0.0], "Si117": [0.66, -1.7, 1.41], "Si97": [1.79, 0.47, -1.38], "Si112": [-0.65, 1.73, 1.4], "Si92": [-1.77, -0.53, -1.41], "Si109": [-3.56, -1.18, -0.03], "Si82": [1.23, 2.34, -2.7], "Si107": [3.59, 1.19, -0.02], "Si110": [-1.25, 3.58, 0.06], "Ge106": [1.21, -3.59, 0.02], "Si121": [-1.15, -2.39, 2.76], "Si122": [1.18, 2.42, 2.73], "Si81": [-1.22, -2.39, -2.76], "Si90": [-2.5, 1.21, -2.77], "Si127": [2.47, -1.22, 2.79], "Si130": [-2.43, 1.25, 2.82], "Si87": [2.45, -1.24, -2.81]}}, "higher_forms_without_the_electronic_search": {"HSE06": [{"net_spin_moment_mu_B": 0, "new_bonds_angstrom": {"Si92–Co241": 2.23, "Si97–Co241": 2.21, "Si112–Co241": 2.21, "Si117–Co241": 2.21}}], "r²SCAN": [{"eV_higher": 0.08, "net_spin_moment_mu_B": 0, "new_bonds_angstrom": {"Si92–Co241": 2.21, "Si97–Co241": 2.2, "Si112–Co241": 2.21, "Si117–Co241": 2.2}}, {"eV_higher": 0.11, "net_spin_moment_mu_B": 0, "new_bonds_angstrom": {"Si92–Co241": 2.21, "Si97–Co241": 2.21, "Si112–Co241": 2.21, "Si117–Co241": 2.19}}, {"eV_higher": 0.6, "net_spin_moment_mu_B": 4, "new_bonds_angstrom": {"Si92–Co241": 2.31, "Si97–Co241": 2.31, "Si112–Co241": 2.31, "Si117–Co241": 2.3}}, {"eV_higher": 1.26, "net_spin_moment_mu_B": 0, "new_bonds_angstrom": {"Si92–Si97": 2.6, "Si97–Co241": 2.16, "Si107–Co241": 2.35, "Si112–Co241": 2.23, "Si117–Co241": 2.22}, "broken_bonds_angstrom": {"Si97–Si107": 3.0}}]}}, {"charge": "−2", "formation_energy_eV": {"HSE06": 3.01, "HISS": 3.46, "r²SCAN": 2.74}, "in_HSE06": {"net_spin_moment_mu_B": 3, "atoms": [{"atom": "Co241", "bonds_angstrom": {"Si117": 2.307, "Si97": 2.316, "Si112": 2.317, "Si92": 2.318}, "bond_angles_degrees": [107.1, 108.4, 109.4, 110.4, 110.6, 111.0], "iao_charge": 0.77}], "new_bonds_angstrom": {"Si92–Co241": 2.32, "Si97–Co241": 2.32, "Si112–Co241": 2.32, "Si117–Co241": 2.31}, "largest_move_of_a_host_atom_angstrom": {"within 5 Å": 0.05, "beyond": 0.03}, "hirshfeld_spins": {"Co241": 2.25}, "hyperfine_couplings_MHz": [{"atom": "Co241", "isotope": "Co-59", "isotropic": -97.8, "principal_values": [-106.3, -96.0, -91.1]}, {"atom": "Si109", "isotope": "Si-29", "isotropic": -7.1, "principal_values": [-8.1, -6.6, -6.5]}, {"atom": "Si117", "isotope": "Si-29", "isotropic": -3.9, "principal_values": [-4.9, -3.4, -3.4]}, {"atom": "Si92", "isotope": "Si-29", "isotropic": -1.2, "principal_values": [-2.2, -0.8, -0.7]}], "localised_orbitals": [{"eV": 0.41, "spin": "up", "share_on_the_near_atoms": 0.6, "largest_shares": {"Co241": 0.13, "Si112": 0.09, "Si97": 0.07, "Si92": 0.07}}, {"eV": 0.52, "spin": "up", "share_on_the_near_atoms": 0.64, "largest_shares": {"Co241": 0.14, "Si92": 0.09, "Si117": 0.08, "Si97": 0.07}}, {"eV": 0.59, "spin": "up", "share_on_the_near_atoms": 0.63, "largest_shares": {"Co241": 0.14, "Si117": 0.08, "Si97": 0.08, "Si112": 0.07}}], "included_correction_for_periodic_images_eV": 0.18, "near_atoms_angstrom": {"Co241": [0.0, 0.0, 0.0], "Si117": [0.59, -1.75, 1.38], "Si97": [1.8, 0.56, -1.35], "Si112": [-0.6, 1.78, 1.36], "Si92": [-1.78, -0.6, -1.36], "Si109": [-3.6, -1.21, -0.04], "Si82": [1.26, 2.37, -2.72], "Si110": [-1.24, 3.61, 0.06], "Ge106": [1.2, -3.63, 0.03], "Si107": [3.63, 1.21, -0.03], "Si122": [1.19, 2.45, 2.73], "Si90": [-2.47, 1.16, -2.73], "Si127": [2.41, -1.23, 2.75], "Si121": [-1.16, -2.43, 2.77], "Si130": [-2.38, 1.25, 2.78], "Si81": [-1.25, -2.41, -2.76], "Si87": [2.43, -1.2, -2.77]}}, "higher_forms_without_the_electronic_search": {"HSE06": [{"eV_higher": 0.47, "new_bonds_angstrom": {"Si92–Co241": 2.28, "Si97–Co241": 2.23, "Si112–Co241": 2.24, "Si117–Co241": 2.27}}], "r²SCAN": [{"eV_higher": 0.16, "new_bonds_angstrom": {"Si92–Co241": 2.22, "Si97–Co241": 2.2, "Si112–Co241": 2.2, "Si117–Co241": 2.21}}]}}], "charges_tried_and_not_held": {"HSE06": {"−3": "an electron lay in the stack's own empty states, wholly or in part"}, "r²SCAN": {"−3": "an electron lay in the stack's own empty states, wholly or in part", "−4": "an electron lay in the stack's own empty states, wholly or in part"}}, "agreement_of_the_functionals": {"formation_energies_of_one_sign": "4 of 4"}, "run_times": ["r²SCAN relaxation in our DFT code (240 atoms): 38 s on 16 vCPUs (AMD EPYC).", "search of the defect's forms with the learned potential PET-MAD, 2 runs (240 atoms): 155 to 254 s each on 16 vCPUs (AMD EPYC, Intel Xeon).", "r²SCAN single point with a search for lower states in our DFT code (240 atoms): 121 s on 16 vCPUs (AMD EPYC).", "r²SCAN rough single points on the proposed forms in our DFT code, 2 runs (240 atoms): 115 to 133 s each on 16 vCPUs (AMD EPYC 9755, Intel Xeon 6975P-C).", "r²SCAN relaxation in our DFT code, 32 runs (240 atoms): 11 to 32 s each on one H100.", "relaxations with a learned potential, and not DFT, 8 runs (240 atoms): 5 to 16 s each on one shared H100.", "r²SCAN single point with a search for lower states in our DFT code, 4 runs (240 atoms): 17 to 23 s each on one H100.", "HSE06 relaxation in our DFT code, 2 runs (240 to 480 atoms): 15 to 34 s each on one H200.", "HSE06 single point with a search for lower states in our DFT code (240 atoms): 36 s on one H200.", "HSE06 relaxation in our DFT code, 12 runs (240 to 480 atoms): 17 to 165 s each on one H100.", "HSE06 single point with a search for lower states in our DFT code, 9 runs (240 atoms): 65 to 193 s each on one H100.", "HISS single point with a search for lower states in our DFT code, 4 runs (240 atoms): 95 to 145 s each on one H100.", "HISS single point with a search for lower states in our DFT code (240 atoms): 59 s on one H200.", "TASK single point with a search for lower states in our DFT code, 4 runs (240 atoms): 15 to 25 s each on one H100.", "TASK single point with a search for lower states in our DFT code (240 atoms): 140 s on 16 vCPUs (AMD EPYC)."]}